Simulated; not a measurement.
{"formula": "NaBiPaS4", "space_group": "Imma", "property": "band gap", "method": {"name": "HSE06, without phonons or spin–orbit coupling", "program": "dft", "known_error": "We have no test on such magnets, and in our tests on four magnetic dioxides of actinides HSE06 missed the measured gap by 0.3 eV on average."}, "notes": ["Whether the gap is direct is judged in the zone of the magnetic cell, which is twice as large as the crystal's primitive cell and folds its bands.", "Spin–orbit coupling, which is left out, may narrow this gap.", "In our tests on 266 insulators with bismuth, it took 0.45 eV off the gap in the median, and up to 1.7.", "HSE06 with spin–orbit coupling isn't set up here for magnets.", "The remaining notes are on the crystal's structure and ground state.", "Few compounds of Pa have been made, so a missing competing phase is likelier than usual.", "A partly filled 5f shell has several states in r²SCAN, and a calculation can end in one that is up to 0.1 eV per atom above the lowest, with another gap and another ranking of the magnetic orders.", "r²SCAN puts the filled 5f levels of protactinium too high and the empty ones too low, so the real gap may be much wider than r²SCAN's.", "The ground state's two gaps alone don't show whether spin–orbit coupling has inverted the bands.", "r²SCAN+rVV10 can choose the wrong magnetic order, or give one to a crystal that really has none."], "caution": "The crystal's structure or ground state is in some doubt; see the notes after the results.", "values": {"band_gap_eV": 2.18, "gap_type": "indirect, but nearly direct", "least_direct_gap_eV": 2.19, "band_gap_with_spin_orbit_eV": null}, "structure": {"cell": {"a": 8.31, "b": 8.141, "c": 11.593}, "sites": [["Na", "4e", 0, 0.25, 0.622], ["Bi", "4a", 0, 0, 0], ["Pa", "4c", 0.25, 0.25, 0.25], ["S", "8h", 0, 0.0267, 0.2427], ["S", "8i", 0.2331, 0.25, 0.0154]], "relaxed_in": "r²SCAN+rVV10", "starting_structure": "a calculated one from the Alexandria database"}, "ground_state": {"method": "r²SCAN+rVV10", "program": "dft", "energy_above_hull_meV_per_atom": 80, "band_gap_eV": 0.79, "band_gap_with_spin_orbit_eV": 0.23, "magnetic_order": "antiferromagnetic", "kind_of_order_is_decided_in_this_method": false}, "notes_on_the_results": {"notes": ["The remaining notes are on the crystal's structure and ground state.", "The ground state's moments on protactinium are the spins alone, without the orbital moments that spin–orbit coupling brings. The real moments on protactinium, and their order, may be quite different, or they may vanish.", "The magnetic order is undecided, since the lowest states are too close to rank with confidence.", "The gap depends on the order: in r²SCAN+rVV10 and on the same k-points, another state, with a net moment of 1.0 μB per formula unit, has a gap that is 0.22 eV narrower."]}, "run_times": {"this_property": ["HSE06 single point with band energies, 2 runs (28 atoms, 12 k-points, bands at 8 k-points, spin-polarised): 8.0 to 13 min each on 32 vCPUs.", "PBEsol+U single point, 2 runs (28 atoms, 4 k-points, spin-polarised): 14 s to 3.4 min each on 4 vCPUs (AMD EPYC).", "PBEsol+U search for the lowest filling of the orbitals (28 atoms, 4 k-points, spin-polarised, light settings): 2.3 min on 4 vCPUs (AMD EPYC).", "Together these used 12 vCPU-hours."]}}